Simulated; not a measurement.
{"formula": "Th3Tl5", "space_group": "Cmcm", "property": "surface energy and work function", "of": {"face": "(1 1 0)", "terminations": ["Tl, with Tl at 0.12 Å beneath it as cut", "Tl, with 2 Th at 0.90 Å beneath it as cut"]}, "method": {"name": "r²SCAN on a slab", "program": "dft", "known_error": "In our r²SCAN tests, work functions were 0.2 eV too low on average and up to 0.7 (37 faces of 16 crystals), and five elements' mean surface energies within 21% of measurement; compounds' are untested."}, "notes": ["The surface stress is rough: in our test on one face of a metal, it went from 0.8 to 1.9 N/m with the mesh and the thickness.", "The cut breaks 21.5 Th–Tl (3.25 to 3.54 Å) and 8.6 Tl–Tl (3.21 to 3.51 Å) bonds per nm², for the two new faces together.", "The slab's two sides differ, so its energy and stress are their means, and any pair of numbers is in the order of the terminations.", "The slab is bare and stoichiometric. A learned potential (PET-OMat) chose its cut and starting positions, from which r²SCAN relaxed it, with its middle held. A reconstruction may have been missed, and no other thickness was tried.", "The values leave out spin–orbit coupling."], "structure": {"cell": {"a": 10.375, "b": 8.388, "c": 10.474}, "sites": [["Th", "4c", 0, 0.1216, 0.25], ["Th", "8e", 0.2924, 0, 0], ["Tl", "4c", 0, 0.5089, 0.25], ["Tl", "8f", 0, 0.1976, 0.5448], ["Tl", "8g", 0.2148, 0.7844, 0.25]], "relaxed_in": "r²SCAN", "starting_structure": "a calculated one from the Materials Project", "slab": {"atoms": 32, "thickness_A": 13.0, "surface_cell": {"a": 6.67, "b": 10.47, "gamma": 90.0}}}, "values": {"mean_surface_energy_J_per_m2": 1.02, "work_function_eV": [3.98, 3.51], "mean_tensile_surface_stress_averaged_over_directions_N_per_m": 0.5, "outer_atoms_move_out_from_slab_middle_A": [{"Tl": -0.25}, {"Tl": -0.07}]}, "ground_state": {"method": "r²SCAN", "program": "dft", "energy_above_hull_meV_per_atom": 0, "magnetic_order": "none"}, "notes_on_the_results": {"notes": ["Another cut of this face gives 0.95 J/m².", "Another cut of this face gives 1.0 J/m²."]}, "run_times": {"this_property": ["The learned potential PET-OMat, first guess at the structure, which DFT may not use (16 atoms): 11 s on 4 vCPUs (AMD EPYC).", "The learned potential PET-OMat, screening and relaxations of candidate slabs, 3 runs (at most 112 atoms): from 49 s (1 face) to 5.7 min (13 faces) on 16 vCPUs, summing to 7.5 min.", "r²SCAN relaxation in a fixed cell, 6 runs (cell with vacuum): from 46 s (32 atoms, 18 k-points, 5 steps) to 3.1 min (32 atoms, 24 k-points, 11 steps) on 16 vCPUs, summing to 9.2 min.", "r²SCAN single point, 9 runs: from 38 s (16 atoms, 567 k-points) to 2.8 min (32 atoms, 54 k-points, cell with vacuum) on 16 vCPUs, summing to 14 min.", "Together these used 8.3 vCPU-hours.", "These runs were for 6 cuts of its faces together."]}}